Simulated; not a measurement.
{"formula": "CoNiP", "space_group": "P4/nmm", "property": "Bader charges", "method": {"name": "r²SCAN, with Bader's analysis of the density", "program": "our DFT code", "known_error": "In our tests on over 100 crystals, our DFT code's and VASP's mean charges of an element differed by 0.01 e in the median, and by about 0.3 e at most, in perchlorates, where our DFT code's match a calculation with all the electrons."}, "notes": ["A Bader charge is not an oxidation state: in a salt it's usually smaller, and in an alloy it also counts how the atoms share the space.", "Our own script averages the atoms' charges, and gives any maximum of the density on a bond between two like atoms of a non-metal or metalloid to those atoms.", "Electrons between the atoms, as in an electride, count as an atom's unless the density has a maximum there.", "The remaining notes are on the crystal's structure and ground state.", "r²SCAN puts the magnetic metals Cr, Fe and Co too low in energy beside many of their compounds, so one that has been made can seem unstable, most of all where that element is among its competing phases."], "caution": "The crystal's structure or ground state is in some doubt; see the notes after the results.", "structure": {"origin_choice": 2, "cell": {"a": 3.359, "c": 5.671}, "sites": [["Co", "2c", 0.25, 0.25, 0.3687], ["Ni", "2a", 0.75, 0.25, 0], ["P", "2c", 0.25, 0.25, 0.7373]], "relaxed_in": "r²SCAN", "starting_structure": "a calculated one from the Alexandria database"}, "values": {"mean_charges_e": {"Co": 0.33, "Ni": 0.1, "P": -0.43}, "mean_basin_volumes_Å3": {"Co": 10.1, "Ni": 9.2, "P": 12.8}}, "ground_state": {"method": "r²SCAN", "program": "our DFT code", "energy_above_hull_meV_per_atom": 82, "magnetic_order": "none"}, "notes_on_the_results": {"notes": ["The remaining notes are on the crystal's structure and ground state.", "The crystal lies 82 meV per atom above another structure of this formula, one built by analogy with a form of FeCoP, in space group Pnma."]}, "run_times": {"this_property": ["Our DFT code, r²SCAN single point with Bader charges (6 atoms, 1,440 k-points): 23 s on 4 vCPUs (Intel Xeon)."]}}